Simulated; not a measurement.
{"formula": "Sc3Pd2CuIn3", "space_group": "P-62m", "property": "electric field gradients and quadrupole couplings", "method": {"name": "r²SCAN", "program": "our DFT code", "known_error": "In our tests on 74 crystals, 83 quadrupole couplings of various elements lay typically 10% from the measured ones, and within 25% four times in five, though small ones can be far off."}, "notes": ["The gradients are for atoms at rest. Vzz is the tensor's principal value of largest size. A coupling is the size of eQVzz/h, for the isotope's tabulated quadrupole moment Q (Stone, IAEA, INDC(NDS)-0833, 2021).", "Spin–orbit coupling is left out, which can move the gradients at and beside In. In our tests it moved some heavy elements' by next to nothing, and Bi's in Bi₂Se₃ by over half.", "The gradient at Pd is what is left of large parts that cancel. In our repeats of gradients over 0.3 × 10²¹ V/m² that passed our other checks, our DFT code's and VASP's sizes differed by over a quarter at 3 of 36 sites of Pd and 12 of 55 of Pt."], "caution": "Some of these results are doubtful; see the notes after them.", "structure": {"cell": {"a": 7.619, "c": 3.382}, "sites": [["Sc", "3f", 0.3988, 0, 0], ["Pd", "2d", "1/3", "2/3", 0.5], ["Cu", "1a", 0, 0, 0], ["In", "3g", 0.7324, 0, 0.5]], "relaxed_in": "r²SCAN", "starting_structure": "a calculated one from the Open Quantum Materials Database"}, "values": {"sites": {"Sc": {"Vzz_1e21_V_per_m2": 1.76, "asymmetry": 0.17, "isotope": "45Sc", "quadrupole_coupling_size_MHz": 9.38, "highest_NQR_line_MHz": 2.0}, "Pd": {"Vzz_1e21_V_per_m2": 13.2, "asymmetry": 0.0, "isotope": "105Pd", "quadrupole_coupling_size_MHz": 210, "highest_NQR_line_MHz": 63.1}, "Cu": {"Vzz_1e21_V_per_m2": 3.79, "asymmetry": 0.0, "Vzz_axis": "along c", "isotope": "63Cu", "quadrupole_coupling_size_MHz": 20.2, "highest_NQR_line_MHz": 10.1}, "In": {"Vzz_1e21_V_per_m2": 9.08, "asymmetry": 0.86, "isotope": "115In", "quadrupole_coupling_size_MHz": 169, "highest_NQR_line_MHz": 26.4}}}, "ground_state": {"method": "r²SCAN", "program": "our DFT code", "energy_above_hull_meV_per_atom": 0, "magnetic_order": "none"}, "notes_on_the_results": {"notes": ["By Löwdin's projections, Cu's d orbitals hold 9.72 electrons, and dxy + dx²−y² − (dxz + dyz)/2 − dz² is 0.00, with z along the axis of Vzz. These counts move charge from anions to cations, so they compare only between sites with like neighbours, and to about 0.03 electron. A positive imbalance makes Vzz more positive, but uneven p orbitals, which aren't counted, often outweigh it.", "At Sc, Pd and In, a coarser mesh of k-points may change the gradient by up to a quarter, or by 0.04 × 10²¹ V/m² where it is small.", "Where the asymmetry is near 1, Vzz's sign and axis say little."]}, "run_times": {"this_property": ["Our DFT code, r²SCAN single point with electric field gradients (9 atoms, 2,904 k-points): 30 s on 16 vCPUs (AMD EPYC).", "Our DFT code, r²SCAN single point with electric field gradients (9 atoms, 1,539 k-points): 49 s on 4 vCPUs (AMD EPYC).", "Our DFT code, r²SCAN single point (9 atoms, 735 k-points): 45 s on 4 vCPUs (AMD EPYC).", "Together these used 14 vCPU-minutes."]}}